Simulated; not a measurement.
{"formula": "C22H20Mn2N4O12P2", "space_group": "P-1", "property": "Bader charges", "method": {"name": "r²SCAN+rVV10, with Bader's analysis of the density", "program": "our DFT code", "known_error": "In our tests on over 100 crystals, our DFT code's and VASP's mean charges of an element differed by 0.01 e in the median, and by about 0.3 e at most, in perchlorates, where our DFT code's match a calculation with all the electrons."}, "notes": ["Sites are numbered by element in the order of the structure's list, and are given only where an element's atoms differ by 0.05 e or more.", "A Bader charge is not an oxidation state: in a salt it's usually smaller, and in an alloy it also counts how the atoms share the space.", "Our own script averages the atoms' charges, and gives any maximum of the density on a bond between two like atoms of a non-metal or metalloid to those atoms.", "The remaining notes are on the crystal's structure and ground state.", "Without a U, the gap in r²SCAN+rVV10 of a compound with moments on an open d shell can be several times too narrow.", "r²SCAN+rVV10 can choose the wrong magnetic order, or give one to a crystal that really has none."], "structure": {"cell": {"a": 7.841, "b": 9.284, "c": 9.383, "alpha": 94.81, "beta": 99.55, "gamma": 107.52}, "sites": [["N", "2i", 0.0543, 0.2947, 0.1304], ["N", "2i", 0.2188, 0.9338, 0.8105], ["H", "2i", 0.0874, 0.3701, 0.736], ["H", "2i", 0.1424, 0.8621, 0.2171], ["H", "2i", 0.2475, 0.7697, 0.4306], ["H", "2i", 0.2643, 0.4957, 0.2007], ["H", "2i", 0.2737, 0.0684, 0.1663], ["H", "2i", 0.2968, 0.5516, 0.9479], ["H", "2i", 0.3628, 0.04, 0.6626], ["H", "2i", 0.4141, 0.3819, 0.4006], ["H", "2i", 0.4464, 0.734, 0.1623], ["H", "2i", 0.5052, 0.2785, 0.101], ["Mn", "2i", 0.0027, 0.2577, 0.3499], ["C", "2i", 0.0495, 0.7814, 0.1272], ["C", "2i", 0.0586, 0.8052, 0.9837], ["C", "2i", 0.0704, 0.9839, 0.457], ["C", "2i", 0.0795, 0.3474, 0.8465], ["C", "2i", 0.1784, 0.4189, 0.1046], ["C", "2i", 0.1952, 0.9392, 0.9493], ["C", "2i", 0.1959, 0.4493, 0.9647], ["C", "2i", 0.2965, 0.0633, 0.0555], ["C", "2i", 0.3454, 0.0499, 0.7749], ["C", "2i", 0.4269, 0.1832, 0.0172], ["C", "2i", 0.4528, 0.1766, 0.8742], ["P", "2i", 0.2928, 0.584, 0.5393], ["O", "2i", 0.1063, 0.862, 0.4759], ["O", "2i", 0.1365, 0.0781, 0.378], ["O", "2i", 0.1583, 0.6047, 0.629], ["O", "2i", 0.253, 0.4229, 0.4621], ["O", "2i", 0.308, 0.6918, 0.4158], ["O", "2i", 0.4852, 0.6353, 0.6446]], "relaxed_in": "r²SCAN+rVV10", "starting_structure": "a measured one from the Crystallography Open Database"}, "values": {"mean_charges_e": {"N": -1.35, "H": 0.21, "Mn": 1.57, "C": 0.34, "P": 3.87, "O": -1.43}, "charges_of_unlike_sites_e": {"H1": 0.12, "H2": 0.1, "H3": 0.66, "H4": 0.1, "H5": 0.12, "H6": 0.07, "H7": 0.09, "H8": 0.66, "H9": 0.08, "H10": 0.1, "C1": -0.02, "C2": 0.52, "C3": 1.74, "C4": -0.02, "C5": 0.54, "C6": 0.54, "C7": -0.02, "C8": -0.02, "C9": 0.55, "C10": -0.03, "C11": -0.03, "O1": -1.29, "O2": -1.26, "O3": -1.56, "O4": -1.55, "O5": -1.46, "O6": -1.47}, "mean_basin_volumes_Å3": {"N": 13.7, "H": 5.1, "Mn": 10.3, "C": 9.9, "P": 2.9, "O": 17.2}}, "ground_state": {"method": "r²SCAN+rVV10", "program": "our DFT code", "energy_above_hull_meV_per_atom": 183, "magnetic_order": "antiferromagnetic"}, "notes_on_the_results": {"notes": ["The basins leave out 5% of the cell, where the density is under 0.001 electrons per bohr³."]}, "run_times": {"this_property": ["Our DFT code, r²SCAN+rVV10 single point with Bader charges (62 atoms, 60 k-points, spin-polarised): 3.6 min on 16 vCPUs (AMD EPYC)."]}}